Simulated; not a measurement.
{"formula": "MgCoZn2", "space_group": "I4/mmm", "property": "magnetic ground state among collinear orders", "method": {"name": "r²SCAN", "program": "dft", "known_error": "On metals of V to Ni other than oxides and halides in our tests, it told rightly whether a magnet has a net moment or is an antiferromagnet in 82 of 96, made strong magnets' net moments 14% too large on average, and gave moments to 13 of 22 that have no magnetic order. Its competing phases and elements may have used any of our builds. Put on one zero, their energies agreed within 0.13 meV per atom in nine of ten, but about one magnetic run in fifty ended in another state."}, "notes": ["The moments are spins alone, and a site's is that within a sphere whose radius is about 0.4 of its atom's shortest bond.", "Moments that are too large can reverse the polarisation's sign, as they do in iron.", "r²SCAN puts the magnetic metals Cr, Fe and Co too low in energy beside many of their compounds, so one that has been made can seem unstable, most of all where that element is among its competing phases.", "In our tests r²SCAN made most magnetic metals' net moments too large, a few by over half. A weak moment can be several times too large, and even a large one may not be real."], "caution": "Some of these results are doubtful; see the notes after them.", "structure": {"cell": {"a": 3.723, "c": 7.943}, "sites": [["Mg", "2a", 0, 0, 0], ["Co", "2b", 0, 0, 0.5], ["Zn", "4d", 0, 0.5, 0.25]], "relaxed_in": "r²SCAN", "starting_structure": "a calculated one from the Alexandria database"}, "values": {"magnetic_order": "ferromagnetic", "kind_of_order_is_decided_in_this_method": false, "net_moment_μB_per_formula_unit": 1.11, "magnetisation_T": 0.24, "site_moments_μB": {"Co": 1.38, "Zn": -0.04}, "spin_polarisation_at_fermi_level_percent": -17, "list_of_orders": [{"order": "spins opposed in half of the Co–Co pairs at 3.35 Å, all at 4.07 Å and half at 4.89 Å", "energy_meV_per_magnetic_atom": -29}, {"order": "spins opposed in none of the Co–Co pairs at 3.35 Å, all at 4.07 Å and half at 4.89 Å", "energy_meV_per_magnetic_atom": -27}, {"order": "spins opposed in all of the Co–Co pairs at 3.35 Å, all at 4.07 Å and half at 4.89 Å", "energy_meV_per_magnetic_atom": -25}, {"order": "spins opposed in half of the Co–Co pairs at 3.35 Å, none at 4.07 Å and 1/4 at 4.89 Å", "energy_meV_per_magnetic_atom": -23}, {"order": "parallel spins", "energy_meV_per_magnetic_atom": 0}]}, "ground_state": {"method": "r²SCAN", "program": "dft", "energy_above_hull_meV_per_atom": 107}, "notes_on_the_results": {"notes": ["By their coarse meshes of k-points, the list's energies can be several meV off.", "The polarisation is averaged over about 0.1 eV, and is negative since it favours the minority spin.", "The crystal's relaxation moved far from the starting structure.", "The crystal's relaxation began in space group Immm with 4 atoms in the primitive cell, and ended within 0.03 Å of the higher symmetry of space group I4/mmm.", "The magnetic order is undecided, since the states that were compared may fill their orbitals differently. The values are for the one that ends lowest.", "This is the lowest state found from 16 collinear starts. The list's distances and energies, per Co, are from rougher runs with fewer k-points, on the structure to which parallel spins first relaxed. With the two compared states relaxed and with the full k-points, the lowest of them no longer lies lower. One opposed order ends in a cell of another shape, which differs from this one by a strain of up to 17%, and lies 13.0 meV per Co above this state. That isn't a coupling of the spins. The list leaves out further states, from −23 up.", "The rougher runs and the final ones disagree by far more than their k-points explain, so they probably reached different fillings of the orbitals. So the differences from parallel spins in the list aren't couplings of the spins, and the order is in doubt.", "It isn't a half-metal: the minority spin has a gap of 0.36 eV, but the Fermi level lies 0.14 eV below it."]}}